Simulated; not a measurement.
{"formula": "C12H8CdN8S2", "space_group": "P-1", "property": "vacancy", "of": {"defect": "S vacancy", "charge": 0}, "method": {"name": "r²SCAN+rVV10 supercell, relaxed in a fixed cell", "program": "dft", "known_error": "In 25 pure metals the vacancy's energy was 0.3 eV from the measured one on average and up to 1.1 eV off, and five vacancies other than O's in compounds with a gap were 0.2 to 1.1 eV too low; no alloy or metallic compound was checked, and of magnetic compounds only two oxides, whose O vacancies were 0.3 and 0.9 eV too high."}, "notes": ["It is in a supercell of 124 atoms that repeats every 11.4 Å.", "In the compound the chemical potential of S is at most its element's, and wherever it is lower, the vacancy costs less by as much.", "Only the neutral defect was calculated, though in a crystal with a gap a charged one may cost less.", "The remaining notes are on the crystal's structure and ground state.", "The gap in r²SCAN+rVV10 is typically 20 to 30% too narrow, by our tests."], "structure": {"cell": {"a": 5.491, "b": 7.176, "c": 9.363, "alpha": 94.81, "beta": 102.77, "gamma": 94.49}, "sites": [["Cd", "1a", 0, 0, 0], ["C", "2i", 0.0624, 0.796, 0.4357], ["C", "2i", 0.252, 0.1771, 0.7438], ["C", "2i", 0.3076, 0.3817, 0.4044], ["C", "2i", 0.3489, 0.3765, 0.5558], ["C", "2i", 0.4376, 0.7729, 0.9123], ["C", "2i", 0.459, 0.5065, 0.3486], ["N", "2i", 0.0513, 0.088, 0.7701], ["N", "2i", 0.1499, 0.8949, 0.3439], ["N", "2i", 0.1899, 0.2541, 0.6148], ["N", "2i", 0.3837, 0.1413, 0.107], ["H", "2i", 0.1716, 0.7556, 0.5371], ["H", "2i", 0.1632, 0.2872, 0.3294], ["H", "2i", 0.4407, 0.1859, 0.81], ["H", "2i", 0.4276, 0.5108, 0.2307], ["S", "2i", 0.1883, 0.6554, 0.9389]], "relaxed_in": "r²SCAN+rVV10", "starting_structure": "a measured one from the Crystallography Open Database"}, "values": {"formation_energy_with_its_atom_put_in_its_element_eV": 1.22, "the_same_with_no_atom_moved_eV": 1.61, "element_as": "orthorhombic S₈ (space group Fddd)", "change_of_net_moment_muB": 0.0}, "ground_state": {"method": "r²SCAN+rVV10", "program": "dft", "energy_above_hull_meV_per_atom": 263, "magnetic_order": "none"}, "notes_on_the_results": {"notes": ["Relaxing moves the nearest atom, C, by 0.11 Å inwards. That counts only the distance from the site, and the whole move is up to 0.60 Å. The distances that shorten by 0.4 Å or more, to under 3.6 Å, are 1 C–Cd from 3.22 to 2.37 Å and 1 Cd–N from 3.92 to 3.39 Å.", "The crystal's gap in r²SCAN+rVV10 is 3.43 eV, and the vacancy leaves no level deep in it, and no free electrons or holes. Its filled levels lie in the valence band or near it, so any electrons that it frees lie that low, which doesn't rule out a deep donor.", "A learned potential (PET-OMat) gave DFT its first guess. It also pushed the atoms around this vacancy to look for other minima, and the lowest that it reached in that way led DFT to the same energy as another starting structure. From the undistorted crystal, DFT reached the same energy."]}, "run_times": {"this_property": ["The learned potential PET-OMat, relaxations of a supercell with a vacancy (123 atoms, 1 defect position): 9.0 min on 16 vCPUs (AMD EPYC).", "r²SCAN+rVV10 relaxation in a fixed cell, 4 runs (4 k-points): from 31 s (123 atoms, 7 steps) to 43 s (123 atoms, 10 steps) on 16 vCPUs (AMD EPYC), summing to 2.4 min.", "r²SCAN+rVV10 single point, 9 runs: from 8 s (31 atoms, 48 k-points) to 31 s (123 atoms, 12 k-points) on 16 vCPUs (AMD EPYC), summing to 3.6 min.", "r²SCAN+rVV10 single point (31 atoms, 16 k-points): 15 s on 4 vCPUs (AMD EPYC).", "Together these used 4.0 vCPU-hours.", "Its runs, timed or not, include those on the perfect crystal, but not any shared ones behind its element's energy."]}}